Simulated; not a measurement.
{"formula": "Na3La2(BO3)3", "space_group": "Amm2", "property": "infrared spectrum", "method": {"name": "r²SCAN, from the harmonic vibrations at Γ and the Born charges", "program": "dft", "known_error": "In our tests of r²SCAN on 200 measured infrared and Raman lines of 41 crystals, half of the frequencies were within 1.6% and nine in ten within 7%, soft ones worst, but no intensity was compared with a measurement."}, "notes": ["By symmetry, the optical modes are 7A2, seen in Raman spectra alone; and 15A1 + 11B1 + 15B2, seen in both Raman and infrared spectra.", "Only a few kinds of bond are examined in naming a mode's motion, so it may also stretch others.", "The lines are at their harmonic, transverse frequencies. Stability away from Γ wasn't calculated. Intensities are areas, averaged over directions and for a mole of the formula as it's written. A relative one has the largest as 100, and is null where symmetry forbids the line. Brackets give the direction of the field that is absorbed. Only the main shares of the kinetic energy are given.", "The remaining notes are on the crystal's structure and ground state.", "The gap in r²SCAN is typically 20 to 30% too narrow, by our tests."], "caution": "Some of these results are doubtful; see the notes after them.", "values": {"infrared_active_lines": 41, "strongest_line_cm-1": 1245, "its_intensity_km_per_mol": 2872, "total_intensity_km_per_mol": 11827, "highest_polar_longitudinal_frequency_cm-1": 1381, "lines": [{"frequency_cm-1": 46, "symmetry": "A2", "relative_intensity": null, "raman_active": true, "kinetic_energy": "O 94%", "motion": "turns BO₃ groups"}, {"frequency_cm-1": 65, "symmetry": "B1 (∥ a)", "relative_intensity": 2, "raman_active": true, "kinetic_energy": "O 53%, Na 41%"}, {"frequency_cm-1": 95, "symmetry": "A1 (∥ c)", "relative_intensity": 2, "raman_active": true, "kinetic_energy": "Na 87%"}, {"frequency_cm-1": 99, "symmetry": "A2", "relative_intensity": null, "raman_active": true, "kinetic_energy": "La 94%"}, {"frequency_cm-1": 107, "symmetry": "B2 (∥ b)", "relative_intensity": 1, "raman_active": true, "kinetic_energy": "Na 87%"}, {"frequency_cm-1": 127, "symmetry": "B1 (∥ a)", "relative_intensity": 0, "raman_active": true, "kinetic_energy": "Na 48%, O 25%, La 24%"}, {"frequency_cm-1": 132, "symmetry": "A1 (∥ c)", "relative_intensity": 0, "raman_active": true, "kinetic_energy": "La 64%, Na 25%"}, {"frequency_cm-1": 150, "symmetry": "B2 (∥ b)", "relative_intensity": 0, "raman_active": true, "kinetic_energy": "O 42%, La 41%"}, {"frequency_cm-1": 157, "symmetry": "B1 (∥ a)", "relative_intensity": 19, "raman_active": true, "kinetic_energy": "Na 56%, O 35%"}, {"frequency_cm-1": 168, "symmetry": "B1 (∥ a)", "relative_intensity": 0, "raman_active": true, "kinetic_energy": "O 56%, Na 39%"}, {"frequency_cm-1": 169, "symmetry": "A1 (∥ c)", "relative_intensity": 13, "raman_active": true, "kinetic_energy": "Na 36%, La 33%, O 25%"}, {"frequency_cm-1": 183, "symmetry": "B2 (∥ b)", "relative_intensity": 0, "raman_active": true, "kinetic_energy": "Na 59%, O 31%"}, {"frequency_cm-1": 184, "symmetry": "A1 (∥ c)", "relative_intensity": 3, "raman_active": true, "kinetic_energy": "Na 87%"}, {"frequency_cm-1": 201, "symmetry": "A2", "relative_intensity": null, "raman_active": true, "kinetic_energy": "O 95%", "motion": "turns BO₃ groups"}, {"frequency_cm-1": 203, "symmetry": "B2 (∥ b)", "relative_intensity": 7, "raman_active": true, "kinetic_energy": "O 42%, Na 37%, La 16%"}, {"frequency_cm-1": 206, "symmetry": "A1 (∥ c)", "relative_intensity": 23, "raman_active": true, "kinetic_energy": "Na 45%, O 32%, La 17%"}, {"frequency_cm-1": 208, "symmetry": "B1 (∥ a)", "relative_intensity": 0, "raman_active": true, "kinetic_energy": "Na 66%, O 32%"}, {"frequency_cm-1": 210, "symmetry": "A1 (∥ c)", "relative_intensity": 0, "raman_active": true, "kinetic_energy": "O 79%, B 18%", "motion": "shifts BO₃ groups"}, {"frequency_cm-1": 212, "symmetry": "B2 (∥ b)", "relative_intensity": 1, "raman_active": true, "kinetic_energy": "O 51%, La 38%", "motion": "stretches La–O"}, {"frequency_cm-1": 220, "symmetry": "B1 (∥ a)", "relative_intensity": 0, "raman_active": true, "kinetic_energy": "O 87%", "motion": "turns BO₃ groups"}, {"frequency_cm-1": 228, "symmetry": "B2 (∥ b)", "relative_intensity": 11, "raman_active": true, "kinetic_energy": "O 76%", "motion": "stretches La–O"}, {"frequency_cm-1": 230, "symmetry": "A2", "relative_intensity": null, "raman_active": true, "kinetic_energy": "O 96%", "motion": "turns BO₃ groups"}, {"frequency_cm-1": 230, "symmetry": "A1 (∥ c)", "relative_intensity": 0, "raman_active": true, "kinetic_energy": "O 70%", "motion": "shifts BO₃ groups"}, {"frequency_cm-1": 231, "symmetry": "B1 (∥ a)", "relative_intensity": 19, "raman_active": true, "kinetic_energy": "O 66%, Na 23%", "motion": "stretches La–O"}, {"frequency_cm-1": 263, "symmetry": "A2", "relative_intensity": null, "raman_active": true, "kinetic_energy": "O 95%", "motion": "turns BO₃ groups"}, {"frequency_cm-1": 267, "symmetry": "B2 (∥ b)", "relative_intensity": 5, "raman_active": true, "kinetic_energy": "Na 76%, O 15%"}, {"frequency_cm-1": 282, "symmetry": "A1 (∥ c)", "relative_intensity": 0, "raman_active": true, "kinetic_energy": "O 91%", "motion": "turns BO₃ groups"}, {"frequency_cm-1": 283, "symmetry": "B2 (∥ b)", "relative_intensity": 0, "raman_active": true, "kinetic_energy": "O 69%, B 19%", "motion": "shifts BO₃ groups"}, {"frequency_cm-1": 290, "symmetry": "B1 (∥ a)", "relative_intensity": 5, "raman_active": true, "kinetic_energy": "O 90%", "motion": "turns BO₃ groups"}, {"frequency_cm-1": 341, "symmetry": "B2 (∥ b)", "relative_intensity": 18, "raman_active": true, "kinetic_energy": "O 79%", "motion": "stretches La–O"}, {"frequency_cm-1": 580, "symmetry": "A2", "relative_intensity": null, "raman_active": true, "kinetic_energy": "O 91%", "motion": "bends BO₃ groups"}, {"frequency_cm-1": 586, "symmetry": "B1 (∥ a)", "relative_intensity": 3, "raman_active": true, "kinetic_energy": "O 90%", "motion": "bends BO₃ groups"}, {"frequency_cm-1": 590, "symmetry": "A1 (∥ c)", "relative_intensity": 0, "raman_active": true, "kinetic_energy": "O 92%", "motion": "bends BO₃ groups"}, {"frequency_cm-1": 592, "symmetry": "B2 (∥ b)", "relative_intensity": 2, "raman_active": true, "kinetic_energy": "O 94%", "motion": "bends BO₃ groups"}, {"frequency_cm-1": 616, "symmetry": "A1 (∥ c)", "relative_intensity": 2, "raman_active": true, "kinetic_energy": "O 93%", "motion": "bends BO₃ groups"}, {"frequency_cm-1": 668, "symmetry": "B2 (∥ b)", "relative_intensity": 4, "raman_active": true, "kinetic_energy": "O 92%", "motion": "bends BO₃ groups"}, {"frequency_cm-1": 742, "symmetry": "A1 (∥ c)", "relative_intensity": 8, "raman_active": true, "kinetic_energy": "B 80%, O 20%", "motion": "bends BO₃ groups"}, {"frequency_cm-1": 759, "symmetry": "B2 (∥ b)", "relative_intensity": 2, "raman_active": true, "kinetic_energy": "B 76%, O 24%", "motion": "bends BO₃ groups"}, {"frequency_cm-1": 771, "symmetry": "B1 (∥ a)", "relative_intensity": 2, "raman_active": true, "kinetic_energy": "B 83%, O 15%", "motion": "bends BO₃ groups"}, {"frequency_cm-1": 922, "symmetry": "A1 (∥ c)", "relative_intensity": 0, "raman_active": true, "kinetic_energy": "O 100%", "motion": "stretches B–O symmetrically"}, {"frequency_cm-1": 922, "symmetry": "B2 (∥ b)", "relative_intensity": 0, "raman_active": true, "kinetic_energy": "O 100%", "motion": "stretches B–O symmetrically"}, {"frequency_cm-1": 946, "symmetry": "A1 (∥ c)", "relative_intensity": 0, "raman_active": true, "kinetic_energy": "O 98%", "motion": "stretches B–O symmetrically"}, {"frequency_cm-1": 1229, "symmetry": "A1 (∥ c)", "relative_intensity": 4, "raman_active": true, "kinetic_energy": "B 73%, O 27%", "motion": "stretches B–O antisymmetrically"}, {"frequency_cm-1": 1240, "symmetry": "A2", "relative_intensity": null, "raman_active": true, "kinetic_energy": "B 77%, O 23%", "motion": "stretches B–O antisymmetrically"}, {"frequency_cm-1": 1243, "symmetry": "A1 (∥ c)", "relative_intensity": 46, "raman_active": true, "kinetic_energy": "B 72%, O 28%", "motion": "stretches B–O antisymmetrically"}, {"frequency_cm-1": 1245, "symmetry": "B1 (∥ a)", "relative_intensity": 100, "raman_active": true, "kinetic_energy": "B 77%, O 23%", "motion": "stretches B–O antisymmetrically"}, {"frequency_cm-1": 1253, "symmetry": "B2 (∥ b)", "relative_intensity": 61, "raman_active": true, "kinetic_energy": "B 73%, O 27%", "motion": "stretches B–O antisymmetrically"}, {"frequency_cm-1": 1311, "symmetry": "B2 (∥ b)", "relative_intensity": 42, "raman_active": true, "kinetic_energy": "B 75%, O 25%", "motion": "stretches B–O antisymmetrically"}]}, "structure": {"cell": {"a": 5.145, "b": 11.321, "c": 7.293}, "sites": [["Na", "2a", 0, 0, 0], ["Na", "2a", 0, 0, 0.4152], ["Na", "2b", 0.5, 0, 0.664], ["La", "4e", 0.5, 0.2128, 0.2892], ["B", "2b", 0.5, 0, 0.0614], ["B", "4d", 0, 0.215, 0.6118], ["O", "2b", 0.5, 0, 0.252], ["O", "4d", 0, 0.1744, 0.1923], ["O", "4e", 0.5, 0.1048, 0.9691], ["O", "8f", 0.233, 0.1586, 0.5774]], "relaxed_in": "r²SCAN", "starting_structure": "a calculated one from the Materials Project"}, "ground_state": {"method": "r²SCAN", "program": "dft", "energy_above_hull_meV_per_atom": 0, "magnetic_order": "none"}, "notes_on_the_results": {"notes": ["The Born charges, as means over directions and each element's atoms, are 1.13 for Na, 3.99 for La, 1.88 for B and −1.89 for O. A line's dipole needn't follow from the mean Born charges, since their principal values run from 0.30 to 3.27 for B and from −3.33 to −0.94 for O.", "In this method a strain lowers the structure's energy, so it is mechanically unstable, and these values are for it undistorted."]}, "run_times": {"this_property": ["r²SCAN DFPT Γ-point phonons, permittivity and Born charges with their ground state (17 atoms, 48 k-points, further k-points of its own for the field's response): 33 s on 16 vCPUs (AMD EPYC)."]}}